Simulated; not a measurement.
{"formula": "La6CoZnIn2", "space_group": "R-3", "property": "electric field gradients and quadrupole couplings", "method": {"name": "r²SCAN", "program": "dft", "known_error": "In our tests on 74 crystals, none a known magnet or with a U, 83 quadrupole couplings lay typically 10% from the measured ones, but small ones can be far off, and in four salts with nearly degenerate d orbitals Fe's Mössbauer splittings were mostly 1.6 to 3 times too large."}, "notes": ["The gradients are for atoms at rest. Vzz is the tensor's principal value of largest size. A coupling is the size of eQVzz/h, for the isotope's tabulated quadrupole moment Q (Stone, IAEA, INDC(NDS)-0833, 2021).", "Spin–orbit coupling is left out, which can move the gradients at and beside In. In our tests it moved some heavy elements' by next to nothing, and Bi's in Bi₂Se₃ by over half.", "The gradients are those of the magnetic state, whose order, uneven filling of the orbitals or slight distortion can give a site a gradient or an asymmetry that the structure's symmetry forbids. Where it makes a site's atoms differ, the largest is given. An NQR line leaves out the hyperfine field of that order, which would split it.", "The remaining notes are on the crystal's structure and ground state.", "r²SCAN puts the magnetic metals Cr, Fe and Co too low in energy beside many of their compounds, so one that has been made can seem unstable, most of all where that element is among its competing phases.", "r²SCAN can give a metal moments that are too large, or that the real one lacks, and can choose the wrong order."], "caution": "Some of these results are doubtful; see the notes after them.", "structure": {"cell": {"a": 9.119, "c": 12.135}, "sites": [["La", "18f", 0.0015, 0.3638, 0.7367], ["Co", "3a", 0, 0, 0], ["Zn", "3b", 0, 0, 0.5], ["In", "6c", 0, 0, 0.2244]], "relaxed_in": "r²SCAN", "starting_structure": "a calculated one from the Alexandria database"}, "values": {"sites": {"La": {"Vzz_1e21_V_per_m2": -8.91, "asymmetry": 0.14, "isotope": "139La", "quadrupole_coupling_size_MHz": 44.4, "highest_NQR_line_MHz": 9.5}, "Co": {"Vzz_1e21_V_per_m2": -0.15, "asymmetry": 0.0, "isotope": "59Co", "quadrupole_coupling_size_MHz": 1.52, "highest_NQR_line_MHz": 0.325}, "Zn": {"Vzz_1e21_V_per_m2": 5.13, "asymmetry": 0.0, "isotope": "67Zn", "quadrupole_coupling_size_MHz": 15.1, "highest_NQR_line_MHz": 4.54}, "In": {"Vzz_1e21_V_per_m2": 5.7, "asymmetry": 0.0, "Vzz_axis": "along c (towards a neighbouring Co)", "isotope": "115In", "quadrupole_coupling_size_MHz": 106, "highest_NQR_line_MHz": 17.7}}}, "ground_state": {"method": "r²SCAN", "program": "dft", "energy_above_hull_meV_per_atom": 88, "magnetic_order": "antiferromagnetic"}, "notes_on_the_results": {"notes": ["By Löwdin's projections, In's p orbital along the axis of Vzz holds 0.80 electrons, and the two across it 0.84 each on average. These counts move charge from anions to cations, so they compare only between sites with like neighbours, and to about 0.03 electron. In our tests an imbalance of under 0.2 electron followed the gradient poorly.", "At La, Co and Zn, a coarser mesh of k-points may change the gradient by up to a quarter, or by 0.04 × 10²¹ V/m² where it is small."]}, "run_times": {"this_property": ["r²SCAN single point with electric field gradients, 2 runs (20 atoms, spin-polarised): 69 s (196 k-points) and 70 s (7×7×7 k-mesh) on 16 vCPUs.", "r²SCAN single point (20 atoms, 200 k-points, spin-polarised): 66 s on 16 vCPUs (AMD EPYC).", "Together these used 55 vCPU-minutes."]}}